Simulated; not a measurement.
{"step": "Ti(N(CH3)2)2Cl2* → Ti(CH3NCH2)(N(CH3)2)Cl2* + H*", "face": "γ-TiAl(110)", "about": "Part of a network of reactions for the thermal atomic layer deposition of TiAl on itself. The slab was cut from the crystal at rev-vdW-DF2's lattice (a = 2.808, c = 4.064 Å), and is 8.4 Å thick, with its lowest 57% of atoms held and Al outermost. Its indices are those of the usual four-atom cell, whose a is √2 times that one. In rev-vdW-DF2 it had the lowest surface energy, by only 1 to 3%, of 8 endings of 5 low-index faces that aren't polar, each in its smallest cell, at chemical potentials midway between those of the film's equilibria with its two neighbouring solids. In rev-vdW-DF2's tests of this slab with Cl, CO and an adatom, a finer k-mesh than the energies' moved an energy of adsorption by up to 0.02 eV (1.3%), a wider cell (where the site was the same) by 0.02 eV (1.4%), and more held layers by 0.09 eV (6.0%), where the percentages are of those energies' mean size. The film is taken to be this form of the crystal, though it may grow in another, or be amorphous. The clean slab has no moment in rev-vdW-DF2, but r²SCAN+rVV10 has a magnetic state that is 5 meV an atom lower, which isn't used.", "method": "Plane-wave PAW DFT in our DFT code. rev-vdW-DF2 made the structures and vibrations, from starts that learned potentials proposed, and r²SCAN+rVV10, optB88-vdW and RPBE are single points on those structures. optB88-vdW is close kin to rev-vdW-DF2, so their agreement shows little, and RPBE has no dispersion, so it binds large fragments too weakly. A star marks what is adsorbed. Each fragment is alone in its cell on a clean face, where a film that grows is crowded and rough. Energies are electronic, with no zero-point energy unless they say so. The slab is Al48Ti36, with its lowest 48 atoms held, in a cell of 1.37 nm² by 27.5 Å, with a dipole correction. Its k-mesh is 2×2 shifted for structures and 3×3 for energies, which are extrapolated from a Gaussian smearing of 0.2 eV. Each energy had a search for lower electronic states. rev-vdW-DF2's also tested for a magnet, and the other methods have spin only where it found one. Wavenumbers are with the slab held still, so by the reduced mass the stretch of a bond to one of its atoms is too low, by up to about half where that atom is much the lighter. Reactants and products are each at their lowest found, and apart, from runs that aren't among those timed here. For a metal complex that any cycle doses, a whole silane, H2, O2, O3 and N2O, that is only among the forms in which it lands from the gas. Free molecules and solids were relaxed in rev-vdW-DF2 too, in cells and meshes of their own, and each method has one cutoff for them and the slab. Atoms count as bonded within 1.22 times the sum of their covalent radii plus 0.1 Å, and hollows of different stacking aren't told apart.", "search": "The learned potential PET-MAD began 18 scans and 40 guesses with the bonds half made, and refined the lowest, which it also tried at 24 other places. Another learned potential climbed from 32 copies of the lowest tops. DFT tried 3 of the lowest paths, and a lower one may exist. Moves between sites and conformers are taken to be faster than the step. One calculator jumped between all these structures, which is the likely cause of any warning on its trajectory's energy.", "known_errors": ["Against 15 barriers of small molecules on Ru, Rh, Ir and NiAl, derived from measurements (three are those of functionals that match molecular beams, one of them RPBE), the mean absolute error was 0.41 eV (46% of the mean size) in rev-vdW-DF2, 0.50 (55%) in r²SCAN+rVV10, 0.35 (39%) in optB88-vdW and 0.16 (18%) in RPBE. On average rev-vdW-DF2 put the 7 from the gas 0.56 eV (77%) too low, the 5 splittings on the surface 0.29 eV (31%) too low and the 3 recombinations 0.28 eV (22%) too high. In rev-vdW-DF2, 29 differences between them of over 0.2 eV (0.87 on average) were 58% off, and 86% had the right sign. So rev-vdW-DF2 missed our pass mark (0.2 eV and 25%, with differences under 50% off and 85% right in sign). RPBE met it. Trends between faces are barely tested. No measured case had a halogen, a precursor or a large ligand, or was on Mo or a silicide.", "In all 26 whole reactions that were checked against tabulated enthalpies (of metal halides, carbonyls and RuO₄), all four methods put the way from the gaseous precursor to the film too far uphill, by a mean 1.6 to 1.9 eV a molecule (47% to 57% of the mean size). Their spread doesn't show this error, and how it's shared among the steps is unknown.", "A random 162 steps were searched again on PET-MAD alone, about three times as hard and from another seed. In rev-vdW-DF2 its top was over 0.1 eV lower (about 14% of a typical barrier) in 24, and that much higher in 11. Only 10 of the lower ones were converged saddles that lead to the products, and those were at most 0.5 eV lower.", "As a test of the program alone, VASP made r²SCAN+rVV10 single points on the same structures for 1099 steps of smaller fragments without spin. Its barriers differed from our DFT code's by a mean 0.004 eV (0.6% of their mean size), and by at most 0.03."], "outcome": "The top is a saddle that was converged on DFT's forces, with a negative curvature along its mode. DFT relaxations from its two sides gave the structures before and after it. Those could stop at 0.05 eV/Å, so either may be a shelf and no true minimum.", "top_above_the_reactants_eV": {"rev-vdW-DF2": 1.35, "r²SCAN+rVV10": 1.41, "optB88-vdW": 1.42, "RPBE": 1.48, "range": "0.13 eV, 9% of their mean size (0.07 eV without RPBE)"}, "top_above_the_free_molecule_eV": {"rev-vdW-DF2": -0.97, "r²SCAN+rVV10": -1.1, "optB88-vdW": -0.99, "RPBE": 1.05, "range": "2.15 eV, 209% of their mean size (0.13 eV without RPBE)", "signs": "differ, but only by RPBE's"}, "reaction_energy_eV": {"rev-vdW-DF2": 0.0, "r²SCAN+rVV10": -0.02, "optB88-vdW": 0.06, "RPBE": 0.3, "range": "0.32 eV, of values near zero (0.08 eV without RPBE)", "signs": "too near zero to tell"}, "rates": {"about": "By transition-state theory, at kT/h over the highest in free energy of the top and the two sides, with no tunnelling, diffusion or count of equivalent paths. Where two fragments meet, a constant is per site, and is to be multiplied by both coverages. The adsorbate's atoms vibrate harmonically on a rigid slab, with imaginary modes and those under 50 cm⁻¹ raised to that, which understates the entropy of what is loosely bound.", "°C": [200, 300, 400], "forward": {"rev-vdW-DF2_zero_point_change_to_the_top_eV": -0.21, "rev-vdW-DF2_prefactor_over_the_top_at_300_°C_per_s": "1.0e+13", "log10_rate_constant_per_s": {"rev-vdW-DF2": [0.7, 2.9, 4.5], "r²SCAN+rVV10": [0.1, 2.5, 4.1], "optB88-vdW": [0.0, 2.3, 4.0], "RPBE": [-0.6, 1.8, 3.6], "range": [1.3, 1.1, 0.9], "range_without_RPBE": [0.7, 0.6, 0.5]}}, "backward": {"rev-vdW-DF2_zero_point_change_to_the_top_eV": -0.01, "rev-vdW-DF2_prefactor_over_the_top_at_300_°C_per_s": "2.0e+13", "log10_rate_constant_per_s": {"rev-vdW-DF2": [-1.1, 1.5, 3.3], "r²SCAN+rVV10": [-1.9, 0.8, 2.7], "optB88-vdW": [-1.1, 1.4, 3.3], "RPBE": [0.8, 3.0, 4.6], "range": [2.7, 2.2, 1.9], "range_without_RPBE": [0.8, 0.7, 0.6]}}, "from_the_gas": {"about": "Of an ideal gas that is trapped at every collision, and then either leaves or takes this step, on 15 sites a nm².", "collisions_per_site_and_s_at_10_Pa": [5600.0, 5100.0, 4700.0], "log10_chance_per_collision": {"rev-vdW-DF2": [0.0, -0.1, -0.6], "r²SCAN+rVV10": [0.0, 0.0, -0.1], "optB88-vdW": [0.0, 0.0, -0.5], "RPBE": [-18.8, -16.9, -15.6], "range": [18.8, 16.9, 15.5], "range_without_RPBE": [0.0, 0.1, 0.5]}}}, "in_rev-vdW-DF2": {"apart": {"Ti(N(CH3)2)2Cl2*": "Ti to 4 Al and 1 Ti; N to 1 Al (×2); Cl to 1 Al (×2)", "Ti(CH3NCH2)(N(CH3)2)Cl2*": "Ti to 4 Al and 1 Ti; C to 2 Al and 1 Ti; H to 1 Ti; N to 1 Al (×2); Cl to 1 Al (×2)", "H*": "H to 1 Al and 2 Ti"}, "along_the_path": {"before": {"eV_against_the_top_on_the_structures_mesh": -1.36, "parting_C2–H4_Å": 1.1, "bonded": "Ti to 4 Al and 1 Ti; N to 1 Al (×2); Cl to 1 Al (×2)"}, "top": {"eV_against_the_top_on_the_structures_mesh": 0.0, "parting_C2–H4_Å": 1.58, "bonded": "Ti to 4 Al and 1 Ti; C to 1 Al; H to 1 Al; N to 1 Al (×2); Cl to 1 Al (×2)"}, "after": {"eV_against_the_top_on_the_structures_mesh": -0.7, "parting_C2–H4_Å": 2.72, "bonded": "Ti to 4 Al and 1 Ti; C to 1 Al; H to 1 Al and 2 Ti; N to 1 Al (×2); Cl to 1 Al (×2)"}}, "at_the_top": {"bonds_to_the_slab_Å": {"Ti1–Al(s)": [2.83, 2.87, 2.92, 2.96], "Ti1–Ti(s)": [2.83], "C2–Al(s)": [2.35], "H4–Al(s)": [1.94], "N6–Al(s)": [2.0], "N15–Al(s)": [1.97], "Cl20–Al(s)": [2.48], "Cl21–Al(s)": [2.45]}, "own_bonds_Å": {"Ti1–N6": 2.3, "C2–N6": 1.4, "N6–C7": 1.48, "Ti1–N15": 2.24, "C11–N15": 1.48, "N15–C16": 1.48, "Ti1–Cl20": 2.38, "Ti1–Cl21": 2.41}, "bader_charge_e": -2.02, "bader_charges_e": {"Ti1": 1.3, "C2": 0.24, "N6": -1.33, "C7": 0.3, "C11": 0.29, "N15": -1.35, "C16": 0.3, "Cl20": -0.74, "Cl21": -0.75}, "work_function_eV": {"clean": 4.29, "with_it": 3.89}, "d_band_centre_of_the_bonded_atoms_when_clean_eV": 1.13, "largest_move_of_a_slab_atom_Å": 0.25, "wavenumbers_cm-1": "1072i 67 79 83 116 130 139 142 152 177 187 201 209 218 237 256 265 267 288 300 310 325 351 414 421 512 522 562 837 887 933 1012 1013 1048 1068 1083 1091 1106 1123 1173 1186 1195 1383 1388 1411 1420 1424 1436 1439 1442 1445 1451 2868 2896 2907 2929 2946 2959 2982 3021 3023 3043 3092", "structure_Å": "Ti1 0.00 0.00 1.65; C2 3.13 -1.03 1.96; H3 3.85 -1.72 2.41; H4 3.68 -1.34 0.51; H5 3.40 0.02 2.03; N6 1.78 -1.40 2.08; C7 1.61 -2.63 2.89; H8 2.49 -3.29 2.77; H9 1.51 -2.37 3.95; H10 0.72 -3.18 2.57; C11 -1.33 2.68 2.74; H12 -2.21 3.34 2.76; H13 -0.98 2.56 3.78; H14 -0.54 3.17 2.17; N15 -1.69 1.37 2.16; C16 -2.87 0.89 2.92; H17 -3.63 1.69 2.97; H18 -3.33 0.02 2.43; H19 -2.59 0.60 3.95; Cl20 -1.39 -1.75 2.47; Cl21 1.57 1.62 2.48; Ti(s) -0.02 -0.01 -1.19; Al(s) -2.04 -1.48 0.09; Al(s) 1.80 -1.54 0.09; Al(s) -2.06 1.41 0.22; Al(s) 1.97 1.46 0.07"}}, "run_times": ["a search for a fragment's poses with the learned potential PET-MAD (105 atoms): 1,780 s on 16 vCPUs (AMD EPYC).", "a search for a step's saddles with the learned potential PET-MAD (105 atoms): 1,109 s on 16 vCPUs (AMD EPYC).", "rev-vdW-DF2 search for a saddle and its ends in our DFT code, with the learned potential PET-MAD choosing the steps, 2 runs (105 atoms): 535 to 2,593 s each on 16 vCPUs (AMD EPYC, Intel Xeon).", "rev-vdW-DF2 relaxation of a slab in our DFT code (84 atoms): 24 s on 16 vCPUs (AMD EPYC).", "rev-vdW-DF2 single point on a slab in our DFT code, with a search for lower electronic states, 3 runs (84 to 105 atoms): 22 to 326 s each on 16 vCPUs (AMD EPYC).", "r²SCAN+rVV10 single point on a slab in our DFT code, with a search for lower electronic states, 2 runs (84 to 105 atoms): 122 to 272 s each on 16 vCPUs (AMD EPYC, Intel Xeon).", "optB88-vdW single point on a slab in our DFT code, with a search for lower electronic states, 2 runs (84 to 105 atoms): 37 to 229 s each on 16 vCPUs (AMD EPYC, Intel Xeon).", "RPBE single point on a slab in our DFT code, with a search for lower electronic states, 2 runs (84 to 105 atoms): 27 to 41 s each on 16 vCPUs (AMD EPYC).", "searches for saddles and their ends with a learned potential, and not DFT (105 atoms): 23 s on one shared H100.", "rev-vdW-DF2 force constants of an adsorbate by finite differences in our DFT code, 4 runs (105 atoms): 459 to 1,361 s each on 16 vCPUs (AMD EPYC, Intel Xeon)."]}